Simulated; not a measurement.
{"formula": "Fe4Rh5Pt", "space_group": "P4/mmm", "property": "orbital make-up of the electronic states", "method": {"name": "r²SCAN, with Löwdin's projections of the states", "program": "our DFT code", "known_error": "In our tests on 61 crystals, our DFT code and VASP agreed within 0.05 eV on a centre and 1 point on a share nine times in ten, but another choice of orbitals often changes a share by 10 to 60% of itself, and typically moves a centre by 0.1 eV, or by 0.3 for an early metal's d and 0.7 for a metal's p."}, "notes": ["Our DFT code projects the states on free atoms' orbitals, made orthogonal by Löwdin's method, and our own script averages over energy, so counts and shares are approximate.", "A shell's centre is the mean energy of the middle 80% of its filled states, over all its element's atoms, and its marks are the means around their 10% and 90% points. Its count includes its share of the bonds, so a formally empty shell has one too.", "Energies are from the Fermi level, and states are counted down to −12 eV. A shell may have gaps between its marks, so its centre is a mean and needn't be a level. Weight in a distant band can pull a mark far out, and the centre too.", "Densities of states are of both spins, and are converged to about 5%, except beside narrow peaks and in dips. Those at the Fermi level are averaged over about 0.1 eV, so beside a steep edge they take in its tail.", "The rest of the states lies in shells that aren't named, such as most elements' outer s, or in no orbital, as between the atoms. Most metals' empty p shells aren't projected on, so their neighbours' counts and shares take in part of that weight.", "These states are calculated without spin–orbit coupling, which would split Pt 5d.", "The remaining notes are on the crystal's structure and ground state.", "r²SCAN puts the magnetic metals Cr, Fe and Co too low in energy beside many of their compounds, so one that has been made can seem unstable, most of all where that element is among its competing phases.", "The magnetic orders were compared without spin–orbit coupling, which is strong on Rh, and can change which is lowest.", "r²SCAN can give a metal moments that are too large, or that the real one lacks, and can choose the wrong order."], "caution": "The crystal's structure or ground state is in some doubt; see the notes after the results.", "structure": {"cell": {"a": 2.969, "c": 15.566}, "sites": [["Fe", "2g", 0, 0, 0.0976], ["Fe", "2g", 0, 0, 0.2932], ["Rh", "1c", 0.5, 0.5, 0], ["Rh", "2h", 0.5, 0.5, 0.1929], ["Rh", "2h", 0.5, 0.5, 0.3815], ["Pt", "1b", 0, 0, 0.5]], "relaxed_in": "r²SCAN", "starting_structure": "a calculated one from the Alexandria database"}, "values": {"filled_shells": {"Fe 3d": {"electrons_per_atom": 6.4, "centre_eV": -3.96, "lower_mark_eV": -5.8, "upper_mark_eV": -1.6}, "Rh 4d": {"electrons_per_atom": 8.4, "centre_eV": -3.13, "lower_mark_eV": -5.5, "upper_mark_eV": -1.2}, "Pt 5d": {"electrons_per_atom": 9.0, "centre_eV": -2.92, "lower_mark_eV": -5.2, "upper_mark_eV": -0.6}}, "states_at_the_fermi_level_per_eV_per_atom": 0.54, "mean_states_per_eV_per_atom_in_ranges_from_the_fermi_level": {"−1.5 to 0 eV": 0.83, "−0.3 to 0 eV": 0.49, "0 to 0.3 eV": 0.63, "0 to 1.5 eV": 1.07}, "shares_at_the_fermi_level_percent": {"Fe 3d": 48, "Rh 4d": 29, "Pt 5d": 11, "the rest": 12}, "states_at_the_fermi_level_per_eV_per_atom_of_its_element": {"Fe 3d": 0.64, "Rh 4d": 0.31, "Pt 5d": 0.6}}, "ground_state": {"method": "r²SCAN", "program": "our DFT code", "energy_above_hull_meV_per_atom": 41, "magnetic_order": "ferromagnetic"}, "notes_on_the_results": {"notes": ["Within 1.5 eV of the Fermi level the density of states, per eV and atom and averaged over about 0.1 eV, is highest (1.44) at −1.40 eV. Within 1.5 eV of the Fermi level it is lowest (0.48) at −0.15 eV.", "The remaining notes are on the crystal's structure and ground state.", "The crystal's relaxation moved far from the starting structure."]}, "run_times": {"this_property": ["Our DFT code, r²SCAN single point with density of states (10 atoms, 432 k-points, 2,420-point k-mesh for the density of states, spin-polarised): 72 s on 16 vCPUs (Intel Xeon)."]}}